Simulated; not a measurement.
{"formula": "MgZr2Zn", "space_group": "P4mm", "property": "magnetic moments under pressure", "method": {"name": "r²SCAN, from cells of slightly less and more volume with the shape and atoms relaxed, at 0 K", "program": "dft", "known_error": "In our tests of r²SCAN on three strongly magnetic metals, the net moment's fall with pressure was within 12% of the measured one in two of them, but three times too small in YFe₂, and in 29 crystals whose d ln m/d ln V was 1 or more, another meta-GGA found no magnetic order in half, and typically differed by a factor of two in the rest."}, "caution": "Some of these results are doubtful; see the notes after them.", "structure": {"cell": {"a": 3.139, "c": 8.33}, "sites": [["Mg", "1a", 0, 0, 0], ["Zr", "1a", 0, 0, 0.4377], ["Zr", "1b", 0.5, 0.5, 0.7115], ["Zn", "1b", 0.5, 0.5, 0.2073]], "relaxed_in": "r²SCAN", "starting_structure": "a calculated one from the Open Quantum Materials Database"}, "values": {"log_moment_slope_with_log_volume": null, "hydrostatic_bulk_modulus_GPa": 75.1}, "ground_state": {"method": "r²SCAN", "program": "dft", "energy_above_hull_meV_per_atom": 56, "magnetic_order": "ferromagnetic", "kind_of_order_is_decided_in_this_method": false}, "notes_on_the_results": {"notes": ["With 2% less and more volume (steps of 0.02 in ln V), and the shape and atoms relaxed, in the same magnetic order, the pressure changes by +1.54 and −1.46 GPa, which is a bulk modulus of 75.1 GPa. Each 1% of volume changes a by 0.40% and c by 0.21%.", "The integral of the spin density's size, which is 0.06 μB per atom, changes by −44.72% when squeezed and by +16.28% when stretched. Those make no single slope, as where the spin state changes. The squeezed side alone gives a d ln m/d ln V of 22.36 and the stretched side 8.14, and neither counts as a result.", "The remaining notes are on the crystal's structure and ground state.", "The magnetic order is undecided, since the lowest states are too close to rank with confidence. DFT often gives a metal weak moments that the real one lacks, so this one's may not be real."]}, "run_times": {"this_property": ["r²SCAN relaxation in a fixed cell, 7 runs (4 atoms, 2,560 k-points, spin-polarised): from 16 s (1 step) to 31 s (3 steps) on 16 vCPUs (AMD EPYC), summing to 2.8 min."]}}